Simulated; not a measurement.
{"formula": "Cs3Ca(AsO4)2", "space_group": "C2/m", "property": "a calculation that gave no result", "of": {"calculation": "a fit to the energies of spin orders", "settings": {"transition": "Curie"}}, "method": {"name": "a fit to the energies of spin orders, for the crystal as relaxed in r²SCAN", "program": "The DFT code for the ground state"}, "notes": ["The remaining notes are on the crystal's structure and ground state.", "Where the moments lie on non-metals, the gap in r²SCAN can be far narrower than a hybrid functional's.", "r²SCAN can choose the wrong magnetic order, or give one to a crystal that really has none."], "caution": "Some of these results are doubtful; see the notes after them.", "structure": {"cell": {"a": 10.714, "b": 6.125, "c": 8.135, "beta": 97.75}, "sites": [["Cs", "2a", 0, 0, 0], ["Cs", "4i", 0.3201, 0, 0.288], ["Ca", "2c", 0, 0, 0.5], ["As", "4i", 0.3545, 0, 0.7308], ["O", "4i", 0.1958, 0, 0.6837], ["O", "4i", 0.3805, 0, 0.9444], ["O", "8j", 0.0818, 0.2727, 0.3404]], "relaxed_in": "r²SCAN", "starting_structure": "a calculated one from the Alexandria database"}, "ground_state": {"method": "r²SCAN", "program": "dft", "energy_above_hull_meV_per_atom": 56, "magnetic_order": "ferromagnetic", "kind_of_order_is_decided_in_this_method": false}, "notes_on_the_results": {"notes": ["Those differ slightly, which adds to the error of any difference between the runs, and can by itself fail a check.", "The calculation in r²SCAN gave no ordering temperature. The couplings were to be fitted to the energies of collinear orders. 12 runs were made, in cells of up to 56 atoms, of which 6 are left out, for moments that changed their sizes or directions. The k-meshes have 24 to 45 points. That leaves too few to fix the couplings, so there are no values. Spins that turn over or change size with their order don't follow a Heisenberg model.", "The remaining notes are on the crystal's structure and ground state.", "The crystal's relaxation began in space group P-3m1 with 14 atoms in the primitive cell, and didn't keep that symmetry.", "The magnetic order is undecided, since the lowest states are too close to rank with confidence.", "The gap depends on the order: in r²SCAN and on the same k-points, another state, with opposed spins and no net moment, has a gap that is 0.10 eV wider."]}, "run_times": {"this_calculation": ["r²SCAN single point, 2 runs (28 atoms, 45 k-points, spin-polarised): 45 s to 2.0 min each on 16 vCPUs.", "r²SCAN single point, 16 runs (spin-polarised): from 9 s (28 atoms, 45 k-points) to 61 s (56 atoms, 3×3×3 k-mesh) on 16 vCPUs, summing to 8.2 min.", "Together these used 2.9 vCPU-hours."]}}